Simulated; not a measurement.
{"material": "amorphous SiO₂/largely crystalline HfO₂ with an oxide layer of 75% B and 25% In", "family": "dipole layers between amorphous silica and largely crystalline hafnia", "design": {"dopant": "B", "codopant": "In", "share": 25}, "added_cations_1e14_per_cm2": {"B": 5.44, "In": 1.81}, "method": "Learned potentials made this structure. NEP89 quenched the two films, and PET-MAD relaxed them, and then, with every mass set to 25 u, melted the middle of the stack at 5000 K, held it at 3200 K for 4.5 ps, cooled it to 1400 K in 9 ps and then to 100 K, and relaxed it. r²SCAN at 500 eV (PAW, Γ point, dipole correction) then relaxed it for up to 12 steps, towards 0.12 eV/Å. Atoms tagged 0 stayed where the potentials put them, and those tagged 2 moved as one body. The undoped stacks' and crystalline oxides' values were calculated beforehand in the DFT code, with the same PAW files. A threshold shift is the vacuum step of a blank, which is the same stack with a layer of HfO₂, less this stack's.", "check_against_measurements": "This method missed its check: for six elements, differences between mean shifts were 0.32 V off, where 0.25 was allowed and predicting no change gives 0.44. That supports a large change's direction, and not its size. The other quantities are unchecked. No measured shift was compared for B. No measured shift was compared for In.", "limits": "There is no silicon channel, gate metal or fixed charge, and the layer was put at the interface by hand. The potentials have no explicit long-range electrostatics. PET-MAD's energies favour large dipoles more than r²SCAN's do, so it probably exaggerates differences between layers. The slab's free faces can set its gap. The melt's height is fixed by an assumed volume for each oxide, which the added thickness mostly repeats.", "note": "This is one small glass. Its step scatters from glass to glass by 0.6 to 1.2 V, depending on the layer, so only the mean of many is a prediction. A state's shares are as the DFT code divides it among the atoms, and another division would give other shares.", "zero_of_the_shifts": "The blank only adds HfO₂ to HfO₂, which should shift nothing, yet its vacuum step lies 0.26 ± 0.05 V from that of the stack with no layer, for an unknown cause. So the zero of these shifts is unsure by about that much, and those from the blank were mostly more negative than the measured ones. This layer's mean shift is negative from the blank and positive from the stack with no layer, so the calculation doesn't show which way it moves a threshold.", "threshold_shift_of_all_cells_V": {"mean": -0.153, "standard_error": 0.076, "cells": 126, "mean_from_the_stack_with_no_layer": 0.111}, "r2SCAN": {"vacuum_step_hafnia_less_silica_eV": -0.808, "slab_gap_eV": 3.439, "highest_filled_state_shares": {"Si": 0.0, "O": 0.95, "Hf": 0.05, "B": 0.0, "In": 0.0}, "lowest_empty_state_shares": {"Si": 0.03, "O": 0.51, "Hf": 0.03, "B": 0.03, "In": 0.4}, "threshold_shift_V": -0.44, "largest_force_left_eV_per_angstrom": 0.106, "dopants": {"B": {"effective_coordination_number": 2.97, "oxygen_bond_angstrom": 1.37, "share_of_its_oxygens_on_Si": 0.47, "share_of_its_oxygens_on_Hf": 0.13}, "In": {"effective_coordination_number": 3.73, "oxygen_bond_angstrom": 2.043, "share_of_its_oxygens_on_Si": 0.5, "share_of_its_oxygens_on_Hf": 0.25}}, "Si_O_Si_bridges": 42, "oxygens_on_one_Si": 12, "O_O_bonds": 0}, "structure_from_the_learned_potentials": {"cell_angstrom": [10.5, 10.5, 29.0], "elements": "Si O O O O O O Si O Si O O Si O Si Si O O O O O O O Si O Si Si Si O Si O O Si O Si O O O Si Si O O O O O O Si Si O O O O O O Si Si O O O O O Si Si O O O O Si O Si O Si Hf O O Hf O O Hf Hf Hf O O Hf O O Hf O O O O O O Hf Hf O O Hf O O O O O O O O Hf O O Hf O O Hf Hf O O Hf O O O O O O Hf O Hf O O O Hf O O O Hf Hf Hf Hf O O O O O Hf Hf B O In B B O B In O O O O B O O O O B O O", "tags": "11101010101011101001100101010110001111101001011000011100110100110100000121111222111222112121221211121112111222122122121122212111121221212121222211111111111111111111", "positions_angstrom": [[7.558, 3.888, 12.138], [3.75, 9.663, 9.595], [0.298, 5.082, 13.321], [4.388, 4.452, 6.251], [1.574, 6.869, 11.946], [7.135, 4.186, 6.184], [1.964, 0.47, 11.046], [8.097, 5.47, 6.56], [6.457, 2.679, 12.288], [2.338, 1.19, 5.996], [6.446, 1.433, 9.961], [5.652, 2.505, 7.629], [4.751, 8.345, 9.524], [7.325, 6.606, 9.937], [9.978, 3.813, 13.965], [0.326, 8.301, 8.621], [9.695, 7.266, 13.56], [5.387, 7.601, 8.229], [7.51, 8.94, 7.162], [6.985, 0.067, 12.151], [4.469, 2.271, 17.991], [2.685, 3.723, 7.964], [7.8, 0.941, 7.753], [0.894, 1.704, 11.093], [9.202, 10.196, 5.607], [6.118, 1.302, 11.539], [0.176, 9.542, 5.938], [0.131, 6.383, 12.443], [9.549, 5.746, 5.859], [3.483, 0.496, 10.491], [7.138, 5.236, 12.94], [5.148, 8.707, 5.967], [6.307, 1.23, 8.4], [0.181, 9.492, 7.552], [2.445, 7.849, 10.977], [4.407, 5.492, 17.957], [9.392, 8.268, 9.434], [3.77, 7.23, 10.237], [7.345, 5.13, 9.29], [5.132, 10.328, 6.223], [0.685, 2.841, 14.435], [1.743, 5.409, 6.023], [5.978, 4.854, 8.465], [8.966, 3.363, 12.763], [0.517, 6.892, 7.83], [3.546, 1.836, 9.565], [4.592, 9.235, 16.084], [0.481, 6.482, 6.256], [0.49, 7.967, 5.471], [2.345, 2.781, 5.538], [3.814, 0.568, 5.678], [6.038, 8.929, 10.309], [1.435, 8.388, 9.812], [10.007, 1.008, 11.559], [2.765, 4.144, 6.393], [6.256, 7.944, 6.898], [7.662, 4.112, 10.509], [3.806, 9.187, 14.318], [8.501, 5.274, 8.135], [4.584, 0.77, 11.654], [6.557, 0.323, 5.56], [7.849, 10.387, 6.491], [6.57, 9.035, 11.819], [9.661, 6.309, 11.157], [1.267, 0.123, 5.366], [0.94, 2.434, 9.643], [5.297, 0.058, 7.849], [2.272, 2.344, 8.709], [1.971, 1.234, 7.579], [5.749, 4.013, 7.075], [7.004, 6.656, 6.28], [8.612, 7.369, 10.51], [10.071, 2.196, 23.199], [4.768, 7.526, 19.469], [3.599, 0.1, 16.22], [0.547, 5.734, 19.43], [7.662, 9.197, 18.099], [3.673, 3.945, 23.625], [2.23, 7.444, 22.104], [4.821, 5.693, 23.192], [3.253, 3.878, 18.429], [5.015, 9.6, 17.728], [4.677, 3.922, 19.894], [10.069, 5.696, 23.207], [6.071, 5.694, 21.607], [6.113, 0.443, 23.573], [0.591, 2.174, 19.43], [1.988, 0.491, 19.974], [8.921, 7.447, 23.634], [9.114, 4.334, 15.239], [8.924, 0.452, 23.634], [1.952, 7.355, 19.972], [8.922, 3.944, 23.629], [4.82, 9.191, 23.197], [0.843, 9.196, 19.54], [0.82, 9.189, 21.622], [7.186, 2.297, 17.975], [8.51, 3.952, 18.349], [3.911, 7.788, 16.375], [0.864, 3.947, 23.572], [7.262, 7.361, 19.9], [7.118, 5.577, 17.963], [9.705, 2.349, 17.924], [3.348, 9.192, 21.81], [10.012, 7.688, 19.196], [2.238, 9.16, 18.123], [3.244, 7.23, 18.141], [8.6, 2.197, 21.81], [0.864, 0.446, 23.572], [7.486, 7.446, 22.1], [4.733, 0.427, 19.791], [3.673, 7.444, 23.624], [10.072, 9.195, 23.209], [5.781, 5.661, 19.486], [8.599, 9.198, 21.823], [3.345, 5.694, 21.808], [8.443, 0.677, 18.022], [0.827, 2.195, 21.616], [7.232, 3.951, 19.969], [7.264, 0.508, 19.914], [0.819, 5.699, 21.62], [3.352, 2.193, 21.815], [6.114, 3.951, 23.572], [5.846, 2.198, 19.519], [3.673, 0.442, 23.628], [6.036, 9.266, 19.444], [10.056, 0.244, 19.217], [1.943, 3.933, 19.967], [9.617, 5.642, 17.896], [7.487, 0.447, 22.106], [1.922, 5.611, 17.974], [8.598, 5.697, 21.819], [6.113, 7.44, 23.568], [8.307, 7.251, 18.127], [7.484, 3.947, 22.1], [3.374, 0.514, 18.27], [4.82, 2.194, 23.204], [9.51, 0.86, 13.91], [6.074, 2.2, 21.622], [9.952, 3.98, 19.788], [0.863, 7.446, 23.582], [6.074, 9.19, 21.615], [2.235, 3.944, 22.099], [2.236, 0.443, 22.101], [9.707, 0.26, 15.168], [1.338, 2.832, 12.159], [8.107, 5.954, 14.568], [4.119, 8.805, 13.06], [9.778, 0.294, 12.711], [8.082, 8.938, 14.161], [9.159, 8.556, 13.385], [2.161, 10.454, 14.771], [7.961, 8.177, 11.79], [6.133, 9.223, 15.459], [5.42, 8.431, 12.779], [8.75, 0.383, 16.105], [7.292, 8.593, 15.243], [0.332, 10.036, 15.446], [1.997, 2.183, 18.005], [9.947, 9.421, 12.675], [2.573, 1.586, 13.718], [1.583, 2.434, 13.466], [7.718, 7.441, 15.955], [3.101, 8.838, 12.122]]}, "structure_after_r2SCAN": {"cell_angstrom": [10.5, 10.5, 29.0], "elements": "Si O O O O O O Si O Si O O Si O Si Si O O O O O O O Si O Si Si Si O Si O O Si O Si O O O Si Si O O O O O O Si Si O O O O O O Si Si O O O O O Si Si O O O O Si O Si O Si Hf O O Hf O O Hf Hf Hf O O Hf O O Hf O O O O O O Hf Hf O O Hf O O O O O O O O Hf O O Hf O O Hf Hf O O Hf O O O O O O Hf O Hf O O O Hf O O O Hf Hf Hf Hf O O O O O Hf Hf B O In B B O B In O O O O B O O O O B O O", "tags": "11101010101011101001100101010110001111101001011000011100110100110100000121111222111222112121221211121112111222122122121122212111121221212121222211111111111111111111", "positions_angstrom": [[7.57, 3.874, 12.15], [3.763, 9.659, 9.606], [0.336, 5.042, 13.273], [4.388, 4.452, 6.251], [1.602, 6.843, 11.913], [7.135, 4.186, 6.184], [1.998, 0.464, 11.07], [8.097, 5.47, 6.56], [6.479, 2.658, 12.292], [2.338, 1.19, 5.996], [6.45, 1.424, 9.962], [5.652, 2.505, 7.629], [4.763, 8.341, 9.528], [7.334, 6.602, 9.93], [10.008, 3.81, 13.961], [0.326, 8.301, 8.621], [9.765, 7.237, 13.543], [5.387, 7.601, 8.229], [7.51, 8.94, 7.162], [7.001, 0.045, 12.148], [4.83, 2.226, 18.03], [2.685, 3.723, 7.964], [7.8, 0.941, 7.753], [0.922, 1.69, 11.103], [9.202, 10.196, 5.607], [6.138, 1.284, 11.544], [0.176, 9.542, 5.938], [0.166, 6.353, 12.415], [9.549, 5.746, 5.859], [3.504, 0.498, 10.492], [7.146, 5.213, 12.964], [5.148, 8.707, 5.967], [6.307, 1.23, 8.4], [0.181, 9.492, 7.552], [2.464, 7.852, 10.974], [4.775, 5.473, 17.984], [9.396, 8.26, 9.43], [3.784, 7.226, 10.231], [7.348, 5.126, 9.293], [5.132, 10.328, 6.223], [0.717, 2.856, 14.462], [1.743, 5.409, 6.023], [5.978, 4.854, 8.465], [8.982, 3.347, 12.77], [0.517, 6.892, 7.83], [3.55, 1.833, 9.559], [4.843, 9.219, 16.129], [0.481, 6.482, 6.256], [0.49, 7.967, 5.471], [2.345, 2.781, 5.538], [3.814, 0.568, 5.678], [6.058, 8.93, 10.293], [1.45, 8.392, 9.802], [10.031, 0.98, 11.519], [2.765, 4.144, 6.393], [6.256, 7.944, 6.898], [7.66, 4.115, 10.519], [3.917, 9.162, 14.318], [8.501, 5.274, 8.135], [4.6, 0.764, 11.655], [6.557, 0.323, 5.56], [7.849, 10.387, 6.491], [6.6, 9.013, 11.801], [9.677, 6.286, 11.14], [1.267, 0.123, 5.366], [0.958, 2.435, 9.66], [5.297, 0.058, 7.849], [2.272, 2.344, 8.709], [1.971, 1.234, 7.579], [5.749, 4.013, 7.075], [7.004, 6.656, 6.28], [8.627, 7.353, 10.509], [10.442, 2.161, 23.218], [5.134, 7.496, 19.498], [3.887, 0.098, 16.247], [0.911, 5.706, 19.446], [7.993, 9.169, 18.113], [4.044, 3.91, 23.644], [2.602, 7.409, 22.122], [5.193, 5.658, 23.21], [3.627, 3.852, 18.449], [5.307, 9.551, 17.758], [5.045, 3.893, 19.91], [10.44, 5.661, 23.226], [6.442, 5.659, 21.626], [6.484, 0.408, 23.592], [0.953, 2.144, 19.446], [2.35, 0.461, 19.994], [9.292, 7.412, 23.653], [9.161, 4.338, 15.244], [9.296, 0.417, 23.652], [2.316, 7.326, 19.989], [9.293, 3.909, 23.648], [5.191, 9.156, 23.216], [1.192, 9.159, 19.566], [1.192, 9.154, 21.641], [7.546, 2.269, 17.998], [8.882, 3.925, 18.351], [4.212, 7.749, 16.378], [1.235, 3.912, 23.591], [7.632, 7.319, 19.908], [7.481, 5.554, 17.962], [10.064, 2.309, 17.939], [3.72, 9.157, 21.828], [10.368, 7.665, 19.205], [2.577, 9.129, 18.144], [3.604, 7.203, 18.176], [8.971, 2.162, 21.829], [1.236, 0.411, 23.591], [7.857, 7.411, 22.119], [5.099, 0.385, 19.824], [4.044, 7.409, 23.643], [10.443, 9.16, 23.228], [6.156, 5.628, 19.504], [8.97, 9.163, 21.842], [3.716, 5.659, 21.827], [8.794, 0.651, 18.052], [1.199, 2.16, 21.635], [7.603, 3.928, 19.98], [7.63, 0.479, 19.927], [1.19, 5.664, 21.639], [3.723, 2.158, 21.834], [6.485, 3.916, 23.591], [6.216, 2.168, 19.542], [4.045, 0.407, 23.647], [6.384, 9.233, 19.466], [10.418, 0.206, 19.223], [2.314, 3.897, 19.982], [9.983, 5.619, 17.916], [7.858, 0.412, 22.124], [2.288, 5.59, 18.003], [8.969, 5.662, 21.838], [6.484, 7.405, 23.587], [8.66, 7.229, 18.137], [7.855, 3.912, 22.119], [3.719, 0.49, 18.319], [5.191, 2.159, 23.223], [9.678, 0.812, 13.884], [6.445, 2.165, 21.64], [10.323, 3.946, 19.79], [1.234, 7.411, 23.6], [6.445, 9.155, 21.634], [2.606, 3.909, 22.118], [2.607, 0.408, 22.12], [9.928, 0.226, 15.14], [1.368, 2.784, 12.195], [8.109, 5.935, 14.591], [4.174, 8.772, 13.058], [9.88, 0.249, 12.674], [8.261, 8.978, 14.169], [9.297, 8.542, 13.39], [2.412, 10.525, 14.828], [7.982, 8.158, 11.779], [6.333, 9.25, 15.435], [5.463, 8.376, 12.749], [9.016, 0.354, 16.118], [7.492, 8.609, 15.25], [0.565, 9.998, 15.357], [2.35, 2.151, 18.021], [10.044, 9.377, 12.609], [2.709, 1.717, 13.824], [1.645, 2.454, 13.518], [7.908, 7.46, 15.963], [3.131, 8.81, 12.142]]}, "run_times": ["melt and quench of 2 cells with the learned potential PET-MAD, 64 runs (164 atoms): 2,029 to 5,369 s each on 4 vCPUs (AMD EPYC, Intel Xeon).", "r²SCAN relaxation, 127 runs (164 atoms): 110 to 740 s each on 16 vCPUs (AMD EPYC, Intel Xeon).", "HSE06 single point, 4 runs (164 atoms): 589 to 679 s each on 16 vCPUs (AMD EPYC)."]}